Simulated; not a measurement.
{"material": "AlAs₀.₄₃₇₅Sb₀.₅₆₂₅/Hg₀.₅Zn₀.₅Se on InP₀.₉₃₇₅Sb₀.₀₆₂₅(110)", "family": "junctions between semiconductors of different families", "design": {"substrate": "InP0.9375Sb0.0625", "face": "110", "first": "AlAs0.4375Sb0.5625", "second": "Hg0.5Zn0.5Se"}, "junction": "AlAs₀.₄₃₇₅Sb₀.₅₆₂₅/Hg₀.₅Zn₀.₅Se on InP₀.₉₃₇₅Sb₀.₀₆₂₅(110)", "substrate": "InP0.9375Sb0.0625", "face": "110", "method": "VASP. Each layer is strained to the substrate's lattice and relaxed in r²SCAN+rVV10. Its band edges are HSE06's, plus the shift that spin–orbit coupling gives the valence edge in r²SCAN. A superlattice of the two, relaxed in r²SCAN, lines them up. An alloy's conduction edge is the centre of its lowest unfolded valley. Its valence edge comes from the centre of its cell's three top levels, split again by the standard three-band formula, with its parents' calculated splitting under this strain and the cell's own strength of spin–orbit coupling.", "check_against_measurements": {"summary": "Against 14 measured junctions between families, the barrier for holes missed by 0.38 eV on average and by up to 0.75. Ten have germanium or its tin alloy as one side, six of them from one laboratory, and all ten steps came out too large in size. Only two join a III–V to a II–VI, and both came out about 0.2 eV too small. The other two, with silicon and copper chloride, came out 0.6 eV too small, and silicon-rich layers were left out of these rules after that was seen. Ten were measured on (001), where the offset depends on the interface's make-up, and all were calculated on (110). Barriers for electrons missed by 0.34 on average, their changes were no better than predicting none, and the gaps weren't scored.", "properties": {"barrier for holes": {"bar": "missed, with values 0.38 eV off on average against a bar of 0.34, though its error in a change is 0.17 where predicting no change has 0.49", "least_change_taken_as_resolved": "0.65 eV"}}, "failed": {"barrier for electrons": "an error in a change of 0.34 eV, against a bar of 0.17 and 0.33 for predicting no change"}}, "limits": "The atoms are at rest and the interfaces abrupt. Each layer is taken as coherent and uniform, whether or not it could be grown so. This method's gaps are mostly too small, by up to about 0.3 eV in cubic III–V compounds, 0.5 in cubic II–VI ones and 0.9 in ZnO, so it can close a narrow gap that is really open. Real interfaces between families mix and dope each other, which is left out. Against the centre of the top levels in cells of 256 atoms, in r²SCAN without spin–orbit coupling, an alloy's valence edge was mostly within 0.04 eV, but up to 0.12 too low in alloys of very unlike anions, whose highest, partly localised level lay up to 0.18 above it. The small cell also mixes the valleys, so the conduction edge can lie 0.3 eV above the cell's lowest level, and is then uncertain by about 0.1.", "definition": "A barrier is the step in energy that a carrier meets in passing from the first layer into the second, as the mean of the superlattice's two interfaces. For electrons it is the second layer's conduction edge less the first's, and for holes the first layer's valence edge less the second's.", "barriers_eV": {"HSE06": {"electrons": -1.283, "holes": 0.55}, "HSE06 with spin–orbit coupling": {"electrons": -1.283, "holes": 0.622}}, "alignment_as_calculated": "of type II, with electrons in the second layer and holes in the first, whose edges lie 0.20 eV apart (within the method's error of touching), though its smaller barrier is near enough to zero for the method's error to change the type", "first_layer": {"material": "AlAs0.4375Sb0.5625", "cell": "one special quasirandom structure of 32 atoms", "unstrained_a_by_Vegards_law_A": 5.946, "mean_strain_in_plane_percent": -0.35, "strain_along_growth_axis_percent": 0.23, "mean_tensile_stress_in_plane_GPa": -0.4, "mean_bond_lengths_A": {"Al–As": 2.484, "Al–Sb": 2.644}, "band_gap_eV": {"HSE06": 1.645, "HSE06 with spin–orbit coupling": 1.488}, "HSE06_valleys_above_conduction_edge_eV": {"X": [0.08, 0.07, 0.0], "Δ": [0.16, 0.15, 0.07], "L": [0.51, 0.49, 0.43, 0.45], "Γ": [0.56]}, "splitting_of_top_two_valence_bands_from_its_parents_under_this_strain_eV": 0.031, "small_cells_own_highest_level_above_the_valence_edge_eV": 0.051, "structure_before_relaxing": {"cell_A": [[8.379, 0.0, 0.0], [0.0, 11.85, 0.0], [0.0, 0.0, 8.427]], "symbols": ["Al", "As", "Al", "As", "Al", "Sb", "Al", "Sb", "Al", "As", "Al", "As", "Al", "Sb", "Al", "As", "Al", "Sb", "Al", "Sb", "Al", "Sb", "Al", "Sb", "Al", "As", "Al", "As", "Al", "Sb", "Al", "Sb"], "positions_A": [[0.0, 0.0, 1.053], [0.0, 1.481, 3.16], [2.095, 2.962, 3.16], [2.095, 4.444, 1.053], [0.0, 0.0, 5.267], [0.0, 1.481, 7.373], [2.095, 2.962, 7.373], [2.095, 4.444, 5.267], [0.0, 5.925, 1.053], [0.0, 7.406, 3.16], [2.095, 8.888, 3.16], [2.095, 10.369, 1.053], [0.0, 5.925, 5.267], [0.0, 7.406, 7.373], [2.095, 8.888, 7.373], [2.095, 10.369, 5.267], [4.19, 0.0, 1.053], [4.19, 1.481, 3.16], [6.284, 2.962, 3.16], [6.284, 4.444, 1.053], [4.19, 0.0, 5.267], [4.19, 1.481, 7.373], [6.284, 2.962, 7.373], [6.284, 4.444, 5.267], [4.19, 5.925, 1.053], [4.19, 7.406, 3.16], [6.284, 8.888, 3.16], [6.284, 10.369, 1.053], [4.19, 5.925, 5.267], [4.19, 7.406, 7.373], [6.284, 8.888, 7.373], [6.284, 10.369, 5.267]]}, "structure_after_relaxing": {"cell_A": [[8.379, 0.0, 0.0], [0.0, 11.85, 0.0], [0.0, 0.0, 8.428]], "symbols": ["Al", "As", "Al", "As", "Al", "Sb", "Al", "Sb", "Al", "As", "Al", "As", "Al", "Sb", "Al", "As", "Al", "Sb", "Al", "Sb", "Al", "Sb", "Al", "Sb", "Al", "As", "Al", "As", "Al", "Sb", "Al", "Sb"], "positions_A": [[0.012, -0.109, 1.16], [0.05, 1.409, 3.119], [1.998, 2.937, 3.052], [2.075, 4.474, 1.123], [0.118, -0.005, 5.15], [0.039, 1.419, 7.403], [2.088, 3.08, 7.506], [2.08, 4.464, 5.224], [0.111, 5.957, 1.162], [0.032, 7.475, 3.115], [2.092, 8.892, 3.144], [2.077, 10.334, 1.101], [0.006, 6.074, 5.147], [0.033, 7.446, 7.407], [2.076, 9.077, 7.375], [2.067, 10.324, 5.209], [4.186, -0.198, 1.082], [4.161, 1.431, 3.129], [6.402, 2.818, 3.153], [6.297, 4.472, 1.108], [4.062, -0.091, 5.251], [4.148, 1.422, 7.416], [6.287, 2.964, 7.373], [6.301, 4.471, 5.205], [4.072, 5.935, 1.177], [4.154, 7.474, 3.115], [6.284, 8.793, 3.055], [6.307, 10.343, 1.123], [4.184, 6.049, 5.134], [4.154, 7.451, 7.406], [6.299, 8.978, 7.506], [6.3, 10.339, 5.227]]}}, "second_layer": {"material": "Hg0.5Zn0.5Se", "cell": "one special quasirandom structure of 32 atoms", "unstrained_a_by_Vegards_law_A": 5.905, "mean_strain_in_plane_percent": 0.34, "strain_along_growth_axis_percent": -0.66, "mean_tensile_stress_in_plane_GPa": 0.4, "mean_bond_lengths_A": {"Hg–Se": 2.661, "Zn–Se": 2.463}, "band_gap_eV": {"HSE06": 0.912, "HSE06 with spin–orbit coupling": 0.827}, "HSE06_valleys_above_conduction_edge_eV": {"Γ": [0.0], "L": [1.57, 1.58, 1.65, 1.65], "Δ": [2.72, 2.73, 2.62], "X": [2.66, 2.67, 2.63]}, "splitting_of_top_two_valence_bands_from_its_parents_under_this_strain_eV": 0.02, "small_cells_own_highest_level_above_the_valence_edge_eV": 0.043, "structure_before_relaxing": {"cell_A": [[8.379, 0.0, 0.0], [0.0, 11.85, 0.0], [0.0, 0.0, 8.334]], "symbols": ["Hg", "Se", "Hg", "Se", "Zn", "Se", "Hg", "Se", "Hg", "Se", "Hg", "Se", "Hg", "Se", "Zn", "Se", "Zn", "Se", "Hg", "Se", "Zn", "Se", "Zn", "Se", "Hg", "Se", "Zn", "Se", "Zn", "Se", "Zn", "Se"], "positions_A": [[0.0, 0.0, 1.042], [0.0, 1.481, 3.125], [2.095, 2.962, 3.125], [2.095, 4.444, 1.042], [0.0, 0.0, 5.209], [0.0, 1.481, 7.292], [2.095, 2.962, 7.292], [2.095, 4.444, 5.209], [0.0, 5.925, 1.042], [0.0, 7.406, 3.125], [2.095, 8.888, 3.125], [2.095, 10.369, 1.042], [0.0, 5.925, 5.209], [0.0, 7.406, 7.292], [2.095, 8.888, 7.292], [2.095, 10.369, 5.209], [4.19, 0.0, 1.042], [4.19, 1.481, 3.125], [6.284, 2.962, 3.125], [6.284, 4.444, 1.042], [4.19, 0.0, 5.209], [4.19, 1.481, 7.292], [6.284, 2.962, 7.292], [6.284, 4.444, 5.209], [4.19, 5.925, 1.042], [4.19, 7.406, 3.125], [6.284, 8.888, 3.125], [6.284, 10.369, 1.042], [4.19, 5.925, 5.209], [4.19, 7.406, 7.292], [6.284, 8.888, 7.292], [6.284, 10.369, 5.209]]}, "structure_after_relaxing": {"cell_A": [[8.379, 0.0, 0.0], [0.0, 11.85, 0.0], [0.0, 0.0, 8.296]], "symbols": ["Hg", "Se", "Hg", "Se", "Zn", "Se", "Hg", "Se", "Hg", "Se", "Hg", "Se", "Hg", "Se", "Zn", "Se", "Zn", "Se", "Hg", "Se", "Zn", "Se", "Zn", "Se", "Hg", "Se", "Zn", "Se", "Zn", "Se", "Zn", "Se"], "positions_A": [[-0.051, -0.084, 0.98], [-0.001, 1.336, 3.229], [2.157, 2.882, 3.174], [2.087, 4.446, 1.037], [-0.05, -0.071, 5.214], [-0.126, 1.476, 7.115], [2.161, 2.84, 7.221], [2.224, 4.598, 5.201], [-0.066, 5.988, 0.968], [-0.123, 7.561, 3.11], [2.149, 8.945, 3.179], [2.225, 10.373, 0.922], [-0.057, 5.955, 5.234], [0.002, 7.715, 7.248], [2.132, 8.97, 7.223], [2.092, 10.522, 5.326], [4.234, -0.082, 1.003], [4.2, 1.189, 3.112], [6.236, 2.915, 3.172], [6.262, 4.304, 0.914], [4.235, -0.082, 5.217], [4.339, 1.32, 7.258], [6.245, 2.878, 7.231], [6.134, 4.449, 5.338], [4.214, 6.028, 0.962], [4.338, 7.422, 3.229], [6.256, 8.952, 3.153], [6.146, 10.234, 1.039], [4.227, 6.001, 5.22], [4.191, 7.582, 7.107], [6.254, 8.962, 7.22], [6.284, 10.373, 5.185]]}}, "superlattice_before_relaxing": {"cell_A": [[8.379, 0.0, 0.0], [0.0, 11.85, 0.0], [0.0, 0.0, 33.449]], "symbols": ["Al", "As", "Al", "As", "Al", "Sb", "Al", "Sb", "Al", "As", "Al", "As", "Al", "Sb", "Al", "As", "Al", "Sb", "Al", "Sb", "Al", "Sb", "Al", "Sb", "Al", "As", "Al", "As", "Al", "Sb", "Al", "Sb", "Al", "As", "Al", "As", "Al", "Sb", "Al", "Sb", "Al", "As", "Al", "As", "Al", "Sb", "Al", "As", "Al", "Sb", "Al", "Sb", "Al", "Sb", "Al", "Sb", "Al", "As", "Al", "As", "Al", "Sb", "Al", "Sb", "Hg", "Se", "Hg", "Se", "Zn", "Se", "Hg", "Se", "Hg", "Se", "Hg", "Se", "Hg", "Se", "Zn", "Se", "Zn", "Se", "Hg", "Se", "Zn", "Se", "Zn", "Se", "Hg", "Se", "Zn", "Se", "Zn", "Se", "Zn", "Se", "Hg", "Se", "Hg", "Se", "Zn", "Se", "Hg", "Se", "Hg", "Se", "Hg", "Se", "Hg", "Se", "Zn", "Se", "Zn", "Se", "Hg", "Se", "Zn", "Se", "Zn", "Se", "Hg", "Se", "Zn", "Se", "Zn", "Se", "Zn", "Se"], "positions_A": [[0.012, 11.741, 1.16], [0.05, 1.409, 3.119], [1.998, 2.937, 3.052], [2.075, 4.474, 1.123], [0.118, 11.845, 5.15], [0.039, 1.419, 7.403], [2.088, 3.08, 7.506], [2.08, 4.464, 5.224], [0.111, 5.957, 1.162], [0.032, 7.475, 3.115], [2.092, 8.892, 3.144], [2.077, 10.334, 1.101], [0.006, 6.074, 5.147], [0.033, 7.446, 7.407], [2.076, 9.077, 7.375], [2.067, 10.324, 5.209], [4.186, 11.652, 1.082], [4.161, 1.431, 3.129], [6.402, 2.818, 3.153], [6.297, 4.472, 1.108], [4.062, 11.759, 5.251], [4.148, 1.422, 7.416], [6.287, 2.964, 7.373], [6.301, 4.471, 5.205], [4.072, 5.935, 1.177], [4.154, 7.474, 3.115], [6.284, 8.793, 3.055], [6.307, 10.343, 1.123], [4.184, 6.049, 5.134], [4.154, 7.451, 7.406], [6.299, 8.978, 7.506], [6.3, 10.339, 5.227], [0.012, 11.741, 9.588], [0.05, 1.409, 11.547], [1.998, 2.937, 11.481], [2.075, 4.474, 9.551], [0.118, 11.845, 13.578], [0.039, 1.419, 15.832], [2.088, 3.08, 15.934], [2.08, 4.464, 13.652], [0.111, 5.957, 9.591], [0.032, 7.475, 11.543], [2.092, 8.892, 11.572], [2.077, 10.334, 9.529], [0.006, 6.074, 13.576], [0.033, 7.446, 15.835], [2.076, 9.077, 15.804], [2.067, 10.324, 13.637], [4.186, 11.652, 9.511], [4.161, 1.431, 11.557], [6.402, 2.818, 11.582], [6.297, 4.472, 9.536], [4.062, 11.759, 13.68], [4.148, 1.422, 15.845], [6.287, 2.964, 15.802], [6.301, 4.471, 13.634], [4.072, 5.935, 9.605], [4.154, 7.474, 11.543], [6.284, 8.793, 11.484], [6.307, 10.343, 9.552], [4.184, 6.049, 13.562], [4.154, 7.451, 15.834], [6.299, 8.978, 15.934], [6.3, 10.339, 13.655], [8.329, 11.766, 17.837], [8.379, 1.336, 20.086], [2.157, 2.882, 20.031], [2.087, 4.446, 17.894], [8.329, 11.779, 22.071], [8.253, 1.476, 23.972], [2.161, 2.84, 24.078], [2.224, 4.598, 22.058], [8.314, 5.988, 17.825], [8.257, 7.561, 19.967], [2.149, 8.945, 20.036], [2.225, 10.373, 17.779], [8.322, 5.955, 22.091], [0.002, 7.715, 24.105], [2.132, 8.97, 24.08], [2.092, 10.522, 22.183], [4.234, 11.768, 17.86], [4.2, 1.189, 19.969], [6.236, 2.915, 20.029], [6.262, 4.304, 17.771], [4.235, 11.768, 22.074], [4.339, 1.32, 24.115], [6.245, 2.878, 24.088], [6.134, 4.449, 22.195], [4.214, 6.028, 17.819], [4.338, 7.422, 20.086], [6.256, 8.952, 20.01], [6.146, 10.234, 17.896], [4.227, 6.001, 22.077], [4.191, 7.582, 23.964], [6.254, 8.962, 24.077], [6.284, 10.373, 22.042], [8.329, 11.766, 26.134], [8.379, 1.336, 28.382], [2.157, 2.882, 28.327], [2.087, 4.446, 26.191], [8.329, 11.779, 30.367], [8.253, 1.476, 32.268], [2.161, 2.84, 32.374], [2.224, 4.598, 30.354], [8.314, 5.988, 26.121], [8.257, 7.561, 28.263], [2.149, 8.945, 28.332], [2.225, 10.373, 26.075], [8.322, 5.955, 30.388], [0.002, 7.715, 32.401], [2.132, 8.97, 32.376], [2.092, 10.522, 30.479], [4.234, 11.768, 26.156], [4.2, 1.189, 28.265], [6.236, 2.915, 28.325], [6.262, 4.304, 26.067], [4.235, 11.768, 30.371], [4.339, 1.32, 32.411], [6.245, 2.878, 32.384], [6.134, 4.449, 30.491], [4.214, 6.028, 26.115], [4.338, 7.422, 28.383], [6.256, 8.952, 28.306], [6.146, 10.234, 26.192], [4.227, 6.001, 30.373], [4.191, 7.582, 32.26], [6.254, 8.962, 32.373], [6.284, 10.373, 30.338]]}, "superlattice_after_relaxing": {"cell_A": [[8.379, 0.0, 0.0], [0.0, 11.85, 0.0], [0.0, 0.0, 33.449]], "symbols": ["Al", "As", "Al", "As", "Al", "Sb", "Al", "Sb", "Al", "As", "Al", "As", "Al", "Sb", "Al", "As", "Al", "Sb", "Al", "Sb", "Al", "Sb", "Al", "Sb", "Al", "As", "Al", "As", "Al", "Sb", "Al", "Sb", "Al", "As", "Al", "As", "Al", "Sb", "Al", "Sb", "Al", "As", "Al", "As", "Al", "Sb", "Al", "As", "Al", "Sb", "Al", "Sb", "Al", "Sb", "Al", "Sb", "Al", "As", "Al", "As", "Al", "Sb", "Al", "Sb", "Hg", "Se", "Hg", "Se", "Zn", "Se", "Hg", "Se", "Hg", "Se", "Hg", "Se", "Hg", "Se", "Zn", "Se", "Zn", "Se", "Hg", "Se", "Zn", "Se", "Zn", "Se", "Hg", "Se", "Zn", "Se", "Zn", "Se", "Zn", "Se", "Hg", "Se", "Hg", "Se", "Zn", "Se", "Hg", "Se", "Hg", "Se", "Hg", "Se", "Hg", "Se", "Zn", "Se", "Zn", "Se", "Hg", "Se", "Zn", "Se", "Zn", "Se", "Hg", "Se", "Zn", "Se", "Zn", "Se", "Zn", "Se"], "positions_A": [[-0.013, 11.818, 1.048], [0.046, 1.544, 2.986], [1.992, 3.088, 3.021], [2.064, 4.724, 1.189], [0.117, 11.997, 5.038], [0.038, 1.568, 7.296], [2.088, 3.221, 7.464], [2.078, 4.6, 5.194], [0.045, 6.126, 1.087], [0.02, 7.629, 3.049], [2.092, 9.05, 3.103], [2.083, 10.445, 1.069], [0.002, 6.208, 5.064], [0.03, 7.6, 7.311], [2.08, 9.225, 7.305], [2.068, 10.48, 5.154], [4.203, 11.737, 0.947], [4.162, 1.577, 2.971], [6.406, 2.973, 3.077], [6.303, 4.544, 0.971], [4.057, 11.924, 5.131], [4.145, 1.565, 7.325], [6.283, 3.107, 7.32], [6.299, 4.604, 5.146], [4.132, 6.073, 1.096], [4.161, 7.623, 3.026], [6.279, 8.958, 3.006], [6.297, 10.41, 1.023], [4.184, 6.18, 5.03], [4.157, 7.596, 7.292], [6.295, 9.131, 7.433], [6.295, 10.506, 5.165], [0.008, 11.889, 9.473], [0.05, 1.564, 11.42], [1.997, 3.093, 11.424], [2.074, 4.628, 9.493], [0.113, 11.987, 13.426], [0.019, 1.66, 15.583], [2.16, 3.131, 15.864], [2.085, 4.602, 13.614], [0.106, 6.105, 9.486], [0.034, 7.617, 11.435], [2.092, 9.042, 11.482], [2.077, 10.487, 9.45], [0.001, 6.205, 13.451], [0.015, 7.677, 15.626], [2.112, 9.212, 15.676], [2.077, 10.492, 13.539], [4.187, 11.807, 9.434], [4.16, 1.584, 11.493], [6.404, 2.966, 11.551], [6.296, 4.613, 9.49], [4.07, 11.932, 13.635], [4.179, 1.463, 15.888], [6.226, 3.097, 15.835], [6.295, 4.603, 13.634], [4.075, 6.082, 9.483], [4.155, 7.629, 11.404], [6.288, 8.94, 11.414], [6.305, 10.491, 9.483], [4.19, 6.16, 13.369], [4.18, 7.627, 15.56], [6.269, 9.137, 15.87], [6.297, 10.504, 13.585], [8.326, 11.911, 17.726], [8.381, 1.136, 20.188], [2.144, 2.677, 20.097], [2.099, 4.303, 17.955], [8.334, 11.596, 22.186], [8.26, 1.301, 24.08], [2.159, 2.703, 24.132], [2.23, 4.434, 22.094], [8.36, 5.959, 17.667], [8.24, 7.358, 19.992], [2.124, 8.711, 20.078], [2.181, 10.295, 17.833], [8.329, 5.802, 22.143], [0.006, 7.529, 24.186], [2.13, 8.793, 24.14], [2.091, 10.323, 22.229], [4.191, 11.713, 17.941], [4.198, 1.018, 20.109], [6.255, 2.701, 20.118], [6.266, 4.265, 17.933], [4.229, 11.575, 22.192], [4.333, 1.159, 24.199], [6.251, 2.712, 24.141], [6.141, 4.287, 22.255], [4.184, 6.041, 17.718], [4.336, 7.248, 20.145], [6.258, 8.763, 20.098], [6.176, 10.214, 18.036], [4.235, 5.847, 22.151], [4.191, 7.397, 24.066], [6.256, 8.776, 24.155], [6.286, 10.192, 22.128], [8.335, 11.604, 26.26], [8.382, 1.163, 28.524], [2.171, 2.699, 28.413], [2.086, 4.271, 26.279], [8.341, 11.609, 30.514], [8.3, 1.32, 32.46], [2.122, 3.012, 32.727], [2.246, 4.429, 30.426], [8.324, 5.834, 26.224], [8.256, 7.394, 28.378], [2.148, 8.778, 28.411], [2.222, 10.191, 26.146], [8.339, 5.76, 30.48], [0.021, 7.523, 32.552], [2.109, 8.929, 32.613], [2.093, 10.325, 30.587], [4.235, 11.578, 26.212], [4.204, 1.0, 28.32], [6.235, 2.736, 28.336], [6.266, 4.152, 26.115], [4.222, 11.59, 30.425], [4.261, 1.274, 32.383], [6.257, 2.8, 32.488], [6.141, 4.271, 30.505], [4.205, 5.865, 26.243], [4.343, 7.265, 28.52], [6.258, 8.793, 28.395], [6.156, 10.057, 26.271], [4.237, 5.85, 30.522], [4.174, 7.427, 32.489], [6.274, 8.909, 32.557], [6.285, 10.2, 30.434]]}, "run_times": ["r²SCAN+rVV10 relaxation of a strained layer in VASP, 2 runs (32 atoms): 891 to 1,996 s each on 16 vCPUs (AMD EPYC).", "r²SCAN and HSE06 levels of a strained layer in VASP, 2 runs (32 atoms): 732 to 2,428 s each on 16 vCPUs (AMD EPYC).", "r²SCAN levels of a strained layer, without and with spin–orbit coupling, in VASP, 2 runs (32 atoms): 336 to 592 s each on 16 vCPUs (AMD EPYC).", "r²SCAN relaxation of the superlattice in VASP, 3 runs (128 atoms): 3,677 to 5,193 s each on 60 vCPUs (AMD EPYC)."]}